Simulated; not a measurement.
{"formula": "CuZn", "space_group": "Pm-3m", "property": "the elastic constants, and the bulk, shear and Young's moduli", "method": {"name": "small strains, starting from the crystal as relaxed in rVV10", "program": "VASP 6.6.1", "run_in": "rVV10", "as_run": ["VASP strained the relaxed crystal, in rVV10."], "in_general": "The cell is strained slightly along each independent direction, its atoms are relaxed, and the elastic constants are read from the stresses, in the ground state's own method and magnetic order. The moduli are Hill's means for a dense polycrystal at 0 K. They say how a perfect crystal gives at first, and nothing of when it yields or breaks. Our DFT code, VASP or ABINIT gives the forces and stresses, and our own scripts fit the constants to them. Outside our DFT code they also relax the atoms, and they correct VASP's stress for its cutoff."}, "notes": ["VASP strained the relaxed crystal, in rVV10."], "caution": "Some of these results are doubtful; see the notes after them.", "values": {"bulk_modulus_in_GPa": 114, "shear_modulus_in_GPa": 32, "Young's_modulus_in_GPa": 87}, "structure": {"cell": {"a": 2.978}, "sites": [["Cu", "1a", 0, 0, 0], ["Zn", "1b", 0.5, 0.5, 0.5]], "relaxed_in": "rVV10", "starting_structure": "a measured one from the Crystallography Open Database"}, "notes_on_the_results": {"notes": ["Elastic constants in GPa (atoms relaxed under strains of about 2%): C₁₁ = 121, C₁₂ = 110, C₄₄ = 81.2.", "A polycrystal, by Hill's mean: bulk modulus 114 GPa, shear modulus 31.5 GPa, Young's modulus 86.6 GPa, Poisson's ratio 0.37. The crystal is so anisotropic that the mean is only a rough guide, since Reuss's and Voigt's bounds put the shear modulus between 12.2 and 50.9 GPa."]}, "run_times": {"this_calculation": ["The learned potential PET-OMat, finite-difference Hessian to precondition DFT's relaxation, 2 runs (2 atoms): 1 s each on 4 vCPUs (Intel Xeon).", "VASP, rVV10 relaxation in a fixed cell for the elastic constants, 2 runs (2 atoms, 27×27×27 k-mesh, 1 step): 3.3 to 3.6 min each on 16 vCPUs (Intel Xeon).", "Together these used 1.9 vCPU-hours."]}}